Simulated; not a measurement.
{"property": "adsorption energy", "adsorbate": "Si2H6", "adsorbate_name": "disilane", "adsorbate_formula": "H6Si2", "surface": "a free monolayer of WS₂", "series": ["Adsorption of Si2H6 on layered materials, changing the material"], "definition": "The energy of the slab with one adsorbate, less those of the relaxed clean slab and the free adsorbate, so that a negative one means binding. It has no zero-point, thermal or spin–orbit term.", "method": "Plane-wave PAW DFT, with a dipole correction and Gaussian smearing of 0.01 eV, extrapolated to none. r²SCAN+rVV10 relaxed the slabs at a cutoff of 570 eV with a shifted 2×2 mesh. rev-vdW-DF2, RPBE-D3, HSE06-D3 and ωB97M-V are self-consistent single points on those structures, at 510 eV (570 for ωB97M-V). D3 is the dftd3 library's, with zero damping for RPBE and Becke–Johnson damping for HSE06. The free adsorbate is in a box, at Γ. The DFT code's cutoffs are the middle of a smooth edge, and its single points have its search for lower electronic states. The slab's runs have no spin, and that with the adsorbate was tested for a magnetic state.", "slab": "The sheet has the bulk crystal's lattice, and one atom is held so that it can't drift. Its cell has 32 S and 16 W, and one adsorbate on one side, which is 0.72 per nm².", "search": "The learned potential PET-MAD with D3 proposed poses from 80 starts and 48 further moves. DFT took a few steps in 10 trials, and went on to relax 4. The search was for the whole molecule, and didn't look for its reactions, whose products may lie much lower. Starts were put in contact, so a barrier may lie between the gas and a structure here.", "known_errors": "Against 9 measured energies of hydrocarbons, N₂ and CO on graphite or graphene, r²SCAN+rVV10 passed our check. It missed them by 0.01 eV on average (3% of their mean), and changes between like cases by 0.02 eV (7%). The other methods' errors in the energies were 6% in rev-vdW-DF2 and 6% in RPBE-D3. None of those adsorbates had Si, so this case counts as unchecked. In 76 adsorptions of molecules on silicon and, less often, its oxide and nitride, mostly weak ones, the mean differences from our values corrected to CCSD(T) were 8% (0.05 eV) for r²SCAN+rVV10, 10% for rev-vdW-DF2, 12% for ωB97M-V, 15% for RPBE-D3 and 17% for HSE06-D3. In 70 random cases, two searches that were at least as thorough as this one differed by over 0.05 eV in five (by up to 1.2 eV, or about 50%), and in a sixth only one of them found a minimum with the molecule whole. So a lower structure is missed in a few per cent or more. In 25 cases, 1.3 to 2 times the area moved the energy by 0.02 eV on average (1%), and 0.19 at most. In 27 cases on nine crystalline faces, a slab half as thick again moved it by 0.01 eV on average (1%) and 0.08 at most, but on rutile TiO₂(110) the thickness moved it by up to 0.3 eV (12%).", "adsorption_energy_eV": {"r²SCAN+rVV10": -0.27, "rev-vdW-DF2": -0.29, "RPBE-D3": -0.36, "HSE06-D3": -0.53, "ωB97M-V": -0.38}, "agreement": "The 5 functionals agree on the sign. They span 0.26 eV, or 96% of r²SCAN+rVV10's value.", "in_r²SCAN+rVV10": {"geometry": {"about": "A bond here is a distance within 0.4 Å of the sum of two covalent radii, or 0.3 Å with H.", "binding": "No atom of it is within bonding distance of the surface, and it has no ordinary hydrogen bond.", "pair_that_comes_nearest_to_a_bond_ang": {"adsorbate Si to surface S": 3.67}, "height_of_its_lowest_Si_over_the_outermost_S_ang": 3.48, "its_most_changed_bonds_free_and_adsorbed_ang": {"Si–Si": [[2.335, 2.348]], "Si–H": [[1.485, 1.486], [1.485, 1.486], [1.485, 1.486], [1.485, 1.486]]}, "largest_move_in_the_slab_but_for_H_ang": {"S": 0.01}, "shortest_distance_to_its_periodic_images_ang": 9.06}, "parts_of_the_energy_eV": {"straining_the_slab": 0.0, "straining_the_adsorbate": 0.05, "joining_the_two_in_those_shapes": -0.32}, "rVV10's_term_within_the_whole_eV": -0.24, "bader_charges_e": {"warning": "Some basins in these runs were ill defined or lay off the nuclei, so these charges are less sure than usual.", "net_on_the_adsorbate's_atoms": 0.0}, "dipole_of_the_free_adsorbate_debye": 0.0, "shift_of_the_vacuum_level_on_adsorption_eV": -0.01, "structure": {"about": "In Å, from the slab's nearest atom, with z along the outward normal.", "cell_ang": [[12.682, 0.0, 0.0], [-6.341, 10.983, 0.0], [0.0, 0.0, 24.0]], "adsorbate": ["Si 2.60 1.01 3.48", "H 3.40 2.08 2.83", "H 1.31 0.88 2.74", "H 2.29 1.44 4.87", "Si 3.77 -1.02 3.48", "H 3.01 -2.06 2.75", "H 3.99 -1.49 4.87", "H 5.09 -0.86 2.82"], "nearest_atoms_of_the_slab": ["S 0.00 0.00 0.00", "S 1.59 -2.75 0.00", "S 6.35 0.00 0.00", "S 4.76 2.75 0.00", "S 1.59 2.75 0.00", "S 4.76 -2.75 0.00", "S 3.17 0.00 0.00", "W 1.59 0.92 -1.56", "W 3.17 -1.83 -1.56", "S 3.17 -5.49 0.00"]}}, "orbital_levels_from_the_vacuum_eV": {"about": "A thin slab's edges differ from a thick crystal's, and may be those of either face. An empty level within 1.2 eV of the vacuum is left out.", "r²SCAN+rVV10": {"clean_slab_over_the_whole_zone": {"highest_filled": -5.95, "lowest_empty": -3.98}, "free_adsorbate": {"highest_filled": -7.5}, "clean_slab_on_the_mesh": {"highest_filled": -6.01, "lowest_empty": -3.9}, "with_the_adsorbate_on_the_mesh": {"highest_filled": -5.99, "lowest_empty": -3.89, "shares_of_those_on_the_adsorbate": [0.01, 0.0]}}, "HSE06": {"clean_slab_over_the_whole_zone": {"highest_filled": -6.12, "lowest_empty": -3.79}, "free_adsorbate": {"highest_filled": -8.0}, "clean_slab_on_the_mesh": {"highest_filled": -6.19, "lowest_empty": -3.69}, "with_the_adsorbate_on_the_mesh": {"highest_filled": -6.2, "lowest_empty": -3.7, "shares_of_those_on_the_adsorbate": [0.0, 0.0]}}}, "runs_below": "They are those on the slab with its adsorbate, and any that ran out of memory. The references' had like inputs, and are left out with their warnings. The first steps were stopped after six on purpose, which the DFT code can call a failure.", "run_times": ["search for poses with the learned potential PET-MAD-S 1.6.0 and D3 (56 atoms): 393 s on 16 vCPUs (AMD EPYC).", "r²SCAN+rVV10 first steps from several poses in the DFT code, 3 runs (56 atoms): 199 to 635 s each on 8 vCPUs (AMD EPYC, Intel Xeon).", "r²SCAN+rVV10 relaxation, 2 runs (56 atoms): 50 to 102 s each on 8 vCPUs (AMD EPYC, Intel Xeon).", "r²SCAN+rVV10 single point, 2 runs (56 atoms): 472 to 527 s each on 8 vCPUs (Intel Xeon).", "rev-vdW-DF2 and RPBE single points (56 atoms): 101 s on 8 vCPUs (Intel Xeon).", "HSE06 single point (56 atoms): 650 s on 8 vCPUs (AMD EPYC).", "run in the DFT code that needed more memory: 1,762 s on 8 vCPUs (AMD EPYC).", "ωB97M-V single point (56 atoms): 1,381 s on 16 vCPUs (AMD EPYC)."]}